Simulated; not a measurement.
{"formula": "Ti2CuAl", "space_group": "P4/mmm", "property": "optical response and colour of a metal", "method": {"name": "r²SCAN", "program": "dft", "known_error": "In our tests on 21 metals, its reflectance near 633 nm missed the measured one by 4 percentage points in the median, but by 19 to 28 in copper, TiN and AuAl₂, and in an earlier test by 38 in VN."}, "notes": ["The spectrum is that of independent particles, without local fields or spin–orbit coupling. The free electrons' damping isn't calculated, but taken as 0.1 eV. The transitions between bands are smeared by 0.1 eV, and their lifetimes, which would smooth peaks and dips, are left out.", "A reflectance is a flat surface's at normal incidence, and the colour is that of its mirror reflection in daylight. They and ε are means over polarisations. The film is free-standing and has that mean ε, and the sunlight is AM1.5G. The sphere is far smaller than the wavelength, and a value for a range is a mean over photon energy.", "r²SCAN puts the filled d bands of Cu too high, so any transitions from them begin too low, in a true metal by some tenths of an eV. These are the figures of the magnetic order that is given, and can change much with that order. The plasma energy and colour can be far off if the moments are false.", "The lowest plasmon is taken as the first energy at which ε₁ rises through zero with an ε₂ under 2, or under 5 if that zero is sharp. The strongest peak of energy loss can lie far higher. Over 8 eV ε₁ often grazes zero, so the plasmon can be many eV wide, and another zero could have counted. Its energy hasn't been tested against measurement.", "The remaining notes are on the crystal's structure and ground state.", "r²SCAN can give a metal moments that are too large, or that the real one lacks, and can choose the wrong order."], "caution": "The crystal's structure or ground state is in some doubt; see the notes after the results.", "values": {"unscreened_plasma_energy_of_free_electrons_eV": 4.59, "least_unscreened_plasma_energy_over_polarisations_eV": 3.45, "polarisation_of_plasmon_and_onset": "across c", "lowest_plasmon_eV": 16.03, "interband_onset_eV": null, "reflectance_percent": {"450 nm": 48, "550 nm": 48, "633 nm": 48, "650 nm": 49}, "permittivity_at_633_nm": {"ε1": 0.86, "ε2": 15}, "interband_ε2": {"0.5 eV": 60, "0.75 eV": 37, "1 eV": 26, "1.25 eV": 20, "1.5 eV": 17, "2 eV": 15, "3 eV": 12, "5 eV": 7.4}, "colour_CIELAB": {"L*": 75, "a*": 0, "b*": -1, "C*": 1}, "sunlight_absorbed_by_an_opaque_piece_percent": 43, "daylight_through_a_10_nm_film_percent": 29, "width_of_hyperbolic_range_eV": 0.0, "absorption_of_a_small_sphere_in_water_um2_per_um3": {"400 to 700 nm": 17, "700 to 1350 nm": 7.0}, "mean_interband_ε2_from_800_to_2500_nm": 30}, "structure": {"cell": {"a": 3.88, "c": 4.025}, "sites": [["Ti", "2e", 0, 0.5, 0.5], ["Cu", "1a", 0, 0, 0], ["Al", "1c", 0.5, 0.5, 0]], "relaxed_in": "r²SCAN", "starting_structure": "a calculated one from the Alexandria database"}, "ground_state": {"method": "r²SCAN", "program": "dft", "energy_above_hull_meV_per_atom": 38, "magnetic_order": "ferromagnetic", "kind_of_order_is_decided_in_this_method": false}, "notes_on_the_results": {"notes": ["The free electrons' plasma energy is 4.59 eV (5.1 across c and 3.5 along c). The plasmon is given for light polarised across c, where the crystal conducts best. That polarisation's ε₁ first rises through zero at 1.80 eV, but with an ε₂ of 15 that is too damped to count as a plasmon. The lowest zero that is sharp, or has little loss, is the plasmon at 16.03 eV.", "Up to 8 eV, the mean ε₂ of the transitions between bands has a local peak of 11 at 6.3 eV. For light polarised across c, the ε₂ of the transitions between bands is already over 1 at 0.3 eV, the lowest energy that is looked at, so no onset is given. A clear window, in which it stays under 1 just above the plasmon, is looked for only where the plasmon lies under 5 eV.", "At 633 nm, by axis, ε is 1.4 + 15i across c and −0.29 + 17i along c. Depending on the polarisation, it reflects 47% across c and 51% along c, a contrast of 4 points.", "The absorption of a small sphere of it in water has no strong, clear peak between 0.5 and 5 eV, but rises to 52 μm² per μm³ by 5 eV. The sphere's plasmon needs ε₁ near −3.5 and a small ε₂.", "From 1.81 eV to 2.75 eV, ε₁ is negative for one polarisation and positive for another, and that is the widest of several such stretches. But to count as hyperbolic it has to be larger in size than ε₂ in both, and no such range is 0.05 eV wide. Within that stretch it comes nearest at 2.55 eV, where ε is 1.7 + 17i across c and −1.3 + 13i along c.", "The remaining notes are on the crystal's structure and ground state.", "The magnetic order is undecided, since the lowest states are too close to rank with confidence."]}, "run_times": {"this_property": ["r²SCAN single point with independent-particle optics (4 atoms, 3,456 k-points, 55 bands, k·p interpolation between the k-points, spin-polarised): 3.2 min on 4 vCPUs (Intel Xeon)."]}}